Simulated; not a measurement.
{"formula": "Mn2CrTaO6", "space_group": "R3", "property": "dielectric response", "method": {"name": "r²SCAN+U (U = 1.7 eV on Mn and 1 eV on Cr) finite displacements for the vibrations and the Born charges, by forces and Berry phases, and HSE06 perturbation theory for the electronic permittivity, at 0 K, in its magnetic order", "program": "dft", "known_error": "In our tests of this method on magnetic insulators in which HSE06 gave a value, most of them with a U, the electronic permittivity was typically 5% from the measured one (12 crystals, whose mean errors reached 10%), and the static one typically 7% (15, many measured at room temperature, whose mean errors reached 21%)."}, "notes": ["Perturbation theory here doesn't take r²SCAN with spin, so the electronic permittivity is HSE06's, on the same structure.", "The indices and the reflectance, at normal incidence, hold well below the gap and above the vibrations, and the polarisability is by Clausius and Mossotti's relation. A single permittivity is a mean over directions, and the single index and the reflectance follow from the mean electronic permittivity. The principal indices are listed lowest first, and the birefringence is their spread.", "Tensors have x along a and y in the plane of a and b, and a Born tensor is that of the atom at its site's listed position, with a row for each direction of the field. An element's sites are numbered in the structure's order.", "The listed frequencies are harmonic, at Γ and transverse, with each degenerate set given once. Stability away from Γ wasn't calculated.", "The static permittivity is for a cell that keeps its shape, so it leaves out any part from a piezoelectric strain.", "The values leave out spin–orbit coupling.", "The remaining notes are on the crystal's structure and ground state.", "In our tests on oxides, the gap in r²SCAN with a U missed measured ones by 0.5 eV on average, and was about as often too wide as too narrow.", "r²SCAN+U can choose the wrong magnetic order, or give one to a crystal that really has none."], "values": {"static_permittivity": 21.8, "electronic_permittivity": 4.81, "ionic_permittivity": 17.0, "refractive_index": 2.19, "principal_refractive_indices": [2.184, 2.197, 2.197], "birefringence": 0.013, "reflectance_below_the_gap": 0.14, "electronic_polarisability_Å3_per_formula_unit": 14.6, "static_permittivity_tensor": [[19.4, 0, 0], [0, 19.4, 0], [0, 0, 26.6]], "electronic_permittivity_tensor": [[4.83, 0, 0], [0, 4.83, 0], [0, 0, 4.77]], "born_charges_e": [{"site": "Mn1", "mean": 2.45, "tensor": [[2.46, 0.12, 0], [-0.12, 2.46, 0], [0, 0, 2.41]]}, {"site": "Mn2", "mean": 2.36, "tensor": [[2.52, 0.07, 0], [-0.07, 2.52, 0], [0, 0, 2.04]]}, {"site": "Cr", "mean": 3.82, "tensor": [[3.74, -0.36, 0], [0.36, 3.74, 0], [0, 0, 3.96]]}, {"site": "Ta", "mean": 7.14, "tensor": [[7.13, 0.59, 0], [-0.59, 7.13, 0], [0, 0, 7.18]]}, {"site": "O1", "mean": -2.64, "tensor": [[-1.96, 0.28, 0.35], [0.39, -3.44, -1.18], [0.49, -1.38, -2.51]]}, {"site": "O2", "mean": -2.62, "tensor": [[-3.07, 0.25, -1.08], [0.43, -2.1, 0.65], [-1.01, 0.58, -2.68]]}], "infrared_active_frequencies_cm-1": [116, 162, 167, 190, 239, 247, 256, 318, 339, 386, 393, 402, 470, 479, 531, 559, 608, 795], "permittivity_that_each_adds": [0.02, 1.24, 2.76, 0.11, 1.1, 1.99, 3.0, 0.39, 0.54, 0.01, 3.9, 0.08, 0.26, 0.13, 0.75, 0.63, 0.13, 0.0], "other_optical_frequencies_cm-1": [], "highest_polar_longitudinal_frequency_cm-1": 800}, "structure": {"cell": {"a": 5.252, "c": 13.742}, "sites": [["Mn", "3a", 0, 0, 0], ["Mn", "3a", 0, 0, 0.493], ["Cr", "3a", 0, 0, 0.7157], ["Ta", "3a", 0, 0, 0.2176], ["O", "9b", 0.0571, 0.3426, 0.2915], ["O", "9b", 0.0588, 0.7135, 0.7915]], "relaxed_in": "r²SCAN+U (U = 1.7 eV on Mn and 1 eV on Cr)", "starting_structure": "a calculated one from the Alexandria database"}, "ground_state": {"method": "r²SCAN+U", "program": "dft", "energy_above_hull_meV_per_atom": 44, "magnetic_order": "antiferromagnetic"}, "notes_on_the_results": {"notes": ["Of the 17.0 that the ions add to the mean permittivity, 3.90 comes from the vibration at 393 cm⁻¹ (kinetic energy 62% O and 32% Cr), 3.00 from that at 256 cm⁻¹ (55% O, 34% Ta and 12% Mn) and 2.76 from that at 167 cm⁻¹ (74% Mn and 18% O). The lowest vibration that adds 0.1 or more is at 162 cm⁻¹ (52% Mn, 36% O and 11% Ta), and adds 1.24. The polar vibrations' mean frequency, weighted by what each adds and taken over inverse squares, is 243 cm⁻¹.", "The lowest optical vibration's kinetic energy is 84% Mn and 15% Ta, and the highest one's 100% O.", "For comparison, the crystal was relaxed again and calculated wholly in PBEsol, with a U of 2.8 eV on Cr and 3.9 eV on Mn. Its volume there is 0.4% smaller. Its gap on the k-mesh is then 2.64 eV. That gives a mean electronic permittivity of 5.74 and a static one of 22.9, with the lowest vibration at 110 cm⁻¹. That relaxation, and any run in PBEsol with phonons or Berry phases, count in this record's times, but not in its values."]}, "run_times": {"this_property": ["r²SCAN+U finite-difference Γ-point phonons with their ground state (20 atoms, 75 k-points, spin-polarised): 9.3 min on 16 vCPUs (Intel Xeon).", "r²SCAN+U single point with Berry-phase polarisation, 21 runs (20 atoms, 6×6×6 k-mesh, spin-polarised): 21 s to 3.1 min each on 16 vCPUs, summing to 26 min.", "HSE06 single point (20 atoms, 25 k-points, spin-polarised): 16 s on 16 vCPUs (AMD EPYC).", "HSE06 DFPT permittivity and Born charges with their ground state (20 atoms, 25 k-points, further k-points of its own for the field's response, spin-polarised): 4.7 min on 32 vCPUs (Intel Xeon).", "PBEsol+U single point (20 atoms, 49 k-points, spin-polarised): 15 s on 4 vCPUs (AMD EPYC).", "PBEsol+U single point (20 atoms, 196 k-points, spin-polarised): 10 s on 16 vCPUs (AMD EPYC).", "PBEsol+U relaxation (20 atoms, 49 k-points, spin-polarised, 6 steps): 14 s on 16 vCPUs (AMD EPYC).", "PBEsol+U single point with band energies, 4 runs (20 atoms, 196 k-points, spin-polarised): from 10 s (bands at 15 k-points) to 20 s (bands at 30 k-points) on 16 vCPUs, summing to 60 s.", "PBEsol+U DFPT Γ-point phonons, permittivity and Born charges with their ground state (20 atoms, 75 k-points, further k-points of its own for the field's response, spin-polarised): 50 s on 16 vCPUs (AMD EPYC).", "Together these used 13 vCPU-hours."]}}